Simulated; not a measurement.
{"step": "(CH3)3CNH2* → (CH3)3CNH* + H*", "face": "Mo₃Si(110)", "about": "Part of a network of reactions for the thermal atomic layer deposition of Mo3Si on itself. The slab was cut from the crystal at rev-vdW-DF2's lattice (a = 4.891 Å), and is 6.7 Å thick, with its lowest 44% of atoms held and Si outermost. In rev-vdW-DF2 it had the lowest surface energy of 15 endings of 5 low-index faces that aren't polar, each in its smallest cell, at chemical potentials midway between those of the film's equilibria with its two neighbouring solids. In rev-vdW-DF2's tests of this slab with Cl, CO and an adatom, a finer k-mesh than the energies' moved an energy of adsorption by up to 0.008 eV (0.5%), a wider cell (where the site was the same) by 0.005 eV (0.3%), and more held layers by 0.05 eV (3.1%), where the percentages are of those energies' mean size.", "method": "Plane-wave PAW DFT in our DFT code. rev-vdW-DF2 made the structures and vibrations, from starts that learned potentials proposed, and r²SCAN+rVV10, optB88-vdW and RPBE are single points on those structures. optB88-vdW is close kin to rev-vdW-DF2, so their agreement shows little, and RPBE has no dispersion, so it binds large fragments too weakly. A star marks what is adsorbed. Each fragment is alone in its cell on a clean face, where a film that grows is crowded and rough. Energies are electronic, with no zero-point energy unless they say so. The slab is Mo48Si24, with its lowest 32 atoms held, in a cell of 1.35 nm² by 25 Å, with a dipole correction. Its k-mesh is 2×2 shifted for structures and 3×3 shifted for energies, which are extrapolated from a Gaussian smearing of 0.2 eV. Each energy had a search for lower electronic states. rev-vdW-DF2's also tested for a magnet, and the other methods have spin only where it found one. Wavenumbers are with the slab held still, so by the reduced mass the stretch of a bond to one of its atoms is too low, by up to about half where that atom is much the lighter. Reactants and products are each at their lowest found, and apart, from runs that aren't among those timed here. Free molecules and solids were relaxed in rev-vdW-DF2 too, in cells and meshes of their own, and each method has one cutoff for them and the slab. Atoms count as bonded within 1.22 times the sum of their covalent radii plus 0.1 Å, and hollows of different stacking aren't told apart.", "search": "The learned potential PET-MAD began 18 scans and 40 guesses with the bonds half made, and refined the lowest, which it also tried at 24 other places. Another learned potential climbed from 32 copies of the lowest tops. DFT tried 4 of the lowest paths, and a lower one may exist. Moves between sites and conformers are taken to be faster than the step. One calculator jumped between all these structures, which is the likely cause of any warning on its trajectory's energy.", "known_errors": ["Against 15 barriers of small molecules on Ru, Rh, Ir and NiAl, derived from measurements (three are those of functionals that match molecular beams, one of them RPBE), the mean absolute error was 0.41 eV (46% of the mean size) in rev-vdW-DF2, 0.50 (55%) in r²SCAN+rVV10, 0.35 (39%) in optB88-vdW and 0.16 (18%) in RPBE. On average rev-vdW-DF2 put the 7 from the gas 0.56 eV (77%) too low, the 5 splittings on the surface 0.29 eV (31%) too low and the 3 recombinations 0.28 eV (22%) too high. In rev-vdW-DF2, 29 differences between them of over 0.2 eV (0.87 on average) were 58% off, and 86% had the right sign. So rev-vdW-DF2 missed our pass mark (0.2 eV and 25%, with differences under 50% off and 85% right in sign). RPBE met it. Trends between faces are barely tested. No measured case had a halogen, a precursor or a large ligand, or was on Mo or a silicide.", "A random 162 steps were searched again on PET-MAD alone, about three times as hard and from another seed. In rev-vdW-DF2 its top was over 0.1 eV lower (about 14% of a typical barrier) in 24, and that much higher in 11. Only 10 of the lower ones were converged saddles that lead to the products, and those were at most 0.5 eV lower.", "As a test of the program alone, VASP made r²SCAN+rVV10 single points on the same structures for 1099 steps of smaller fragments without spin. Its barriers differed from our DFT code's by a mean 0.004 eV (0.6% of their mean size), and by at most 0.03."], "outcome": "The top is a saddle that was converged on DFT's forces, with a negative curvature along its mode. DFT relaxations from its two sides gave the structures before and after it. Those could stop at 0.05 eV/Å, so either may be a shelf and no true minimum.", "top_above_the_reactants_eV": {"rev-vdW-DF2": 1.28, "r²SCAN+rVV10": 1.35, "optB88-vdW": 1.35, "RPBE": 1.37, "range": "0.09 eV, 7% of their mean size (0.07 eV without RPBE)"}, "top_above_the_free_molecule_eV": {"rev-vdW-DF2": 0.02, "r²SCAN+rVV10": 0.03, "optB88-vdW": 0.03, "RPBE": 1.07, "range": "1.05 eV, 365% of their mean size (0.01 eV without RPBE)", "signs": "too near zero to tell"}, "reaction_energy_eV": {"rev-vdW-DF2": 0.1, "r²SCAN+rVV10": 0.08, "optB88-vdW": 0.15, "RPBE": 0.28, "range": "0.20 eV, 131% of their mean size (0.07 eV without RPBE)", "signs": "agree"}, "rates": {"about": "By transition-state theory, at kT/h over the highest in free energy of the top and the two sides, with no tunnelling, diffusion or count of equivalent paths. Where two fragments meet, a constant is per site, and is to be multiplied by both coverages. The adsorbate's atoms vibrate harmonically on a rigid slab, with imaginary modes and those under 50 cm⁻¹ raised to that, which understates the entropy of what is loosely bound.", "°C": [200, 300, 400], "forward": {"rev-vdW-DF2_zero_point_change_to_the_top_eV": -0.27, "rev-vdW-DF2_prefactor_over_the_top_at_300_°C_per_s": "1.4e+13", "log10_rate_constant_per_s": {"rev-vdW-DF2": [2.3, 4.3, 5.7], "r²SCAN+rVV10": [1.5, 3.6, 5.1], "optB88-vdW": [1.5, 3.6, 5.1], "RPBE": [1.3, 3.4, 5.0], "range": [1.0, 0.9, 0.7], "range_without_RPBE": [0.8, 0.7, 0.6]}}, "backward": {"rev-vdW-DF2_zero_point_change_to_the_top_eV": -0.12, "rev-vdW-DF2_prefactor_over_the_top_at_300_°C_per_s": "2.4e+13", "log10_rate_constant_per_s": {"rev-vdW-DF2": [1.9, 4.0, 5.5], "r²SCAN+rVV10": [1.0, 3.2, 4.8], "optB88-vdW": [1.8, 3.9, 5.4], "RPBE": [2.8, 4.8, 6.1], "range": [1.8, 1.6, 1.3], "range_without_RPBE": [0.9, 0.8, 0.7]}}, "from_the_gas": {"about": "Of an ideal gas that is trapped at every collision, and then either leaves or takes this step, on 15 sites a nm².", "collisions_per_site_and_s_at_10_Pa": [9400.0, 8600.0, 7900.0], "log10_chance_per_collision": {"rev-vdW-DF2": [-3.1, -3.2, -3.2], "r²SCAN+rVV10": [-3.1, -3.2, -3.3], "optB88-vdW": [-3.1, -3.2, -3.3], "RPBE": [-14.2, -12.4, -11.1], "range": [11.1, 9.2, 7.9], "range_without_RPBE": [0.0, 0.0, 0.1]}}}, "in_rev-vdW-DF2": {"apart": {"(CH3)3CNH2*": "N to 1 Mo", "(CH3)3CNH*": "N to 1 Mo and 1 Si", "H*": "H to 3 Mo"}, "along_the_path": {"before": {"eV_against_the_top_on_the_structures_mesh": -1.18, "parting_N14–H16_Å": 1.03, "bonded": "N to 1 Si"}, "top": {"eV_against_the_top_on_the_structures_mesh": 0.0, "parting_N14–H16_Å": 1.54, "bonded": "N to 1 Si"}, "after": {"eV_against_the_top_on_the_structures_mesh": -1.21, "parting_N14–H16_Å": 2.94, "bonded": "N to 1 Mo and 1 Si; H to 3 Mo"}}, "at_the_top": {"bonds_to_the_slab_Å": {"N14–Si(s)": [1.85]}, "own_bonds_Å": {"C1–C5": 1.53, "C5–C6": 1.54, "C5–C10": 1.53, "C5–N14": 1.49}, "bader_charge_e": -0.57, "bader_charges_e": {"C1": 0.02, "C5": 0.33, "C6": 0.02, "C10": 0.01, "N14": -1.28}, "work_function_eV": {"clean": 4.7, "with_it": 4.1}, "largest_move_of_a_slab_atom_Å": 0.11, "wavenumbers_cm-1": "1318i 50 51 72 143 156 230 235 283 285 335 369 415 447 551 632 751 783 878 890 904 917 931 1002 1016 1158 1177 1205 1313 1340 1348 1375 1414 1418 1428 1441 1450 1456 2870 2929 2934 2975 2997 3001 3004 3011 3017 3309", "structure_Å": "C1 0.00 0.00 3.55; H2 -0.41 0.26 4.54; H3 0.07 0.92 2.95; H4 1.02 -0.40 3.70; C5 -0.89 -1.03 2.85; C6 -0.99 -2.32 3.68; H7 -1.45 -2.11 4.66; H8 -1.61 -3.07 3.16; H9 0.01 -2.75 3.85; C10 -2.29 -0.45 2.61; H11 -2.25 0.46 2.00; H12 -2.76 -0.21 3.58; H13 -2.94 -1.18 2.10; N14 -0.26 -1.36 1.54; H15 0.69 -1.73 1.70; H16 0.10 -0.44 0.35; Si(s) -1.04 -2.24 0.11"}}, "notes": ["No barrier was sought between the gas and its adsorbed state."], "run_times": ["a search for a fragment's poses with the learned potential PET-MAD (88 atoms): 551 s on 16 vCPUs (AMD EPYC).", "a search for a step's saddles with the learned potential PET-MAD (88 atoms): 1,374 s on 16 vCPUs (Intel Xeon).", "rev-vdW-DF2 search for a saddle and its ends in our DFT code, with the learned potential PET-MAD choosing the steps, 2 runs (88 atoms): 599 to 1,884 s each on 16 vCPUs (Intel Xeon).", "rev-vdW-DF2 relaxation of a slab in our DFT code (72 atoms): 31 s on 16 vCPUs (AMD EPYC).", "rev-vdW-DF2 single point on a slab in our DFT code, with a search for lower electronic states, 3 runs (72 to 88 atoms): 15 to 522 s each on 16 vCPUs (AMD EPYC, Intel Xeon).", "r²SCAN+rVV10 single point on a slab in our DFT code, with a search for lower electronic states, 2 runs (72 to 88 atoms): 108 to 250 s each on 16 vCPUs (AMD EPYC, Intel Xeon).", "optB88-vdW single point on a slab in our DFT code, with a search for lower electronic states, 2 runs (72 to 88 atoms): 43 to 303 s each on 16 vCPUs (AMD EPYC, Intel Xeon).", "RPBE single point on a slab in our DFT code, with a search for lower electronic states, 2 runs (72 to 88 atoms): 35 to 52 s each on 16 vCPUs (AMD EPYC).", "searches for saddles and their ends with a learned potential, and not DFT (88 atoms): 11 s on one shared H100.", "rev-vdW-DF2 force constants of an adsorbate by finite differences in our DFT code, 3 runs (88 atoms): 607 to 965 s each on 16 vCPUs (AMD EPYC, Intel Xeon)."]}